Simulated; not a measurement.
{"formula": "CsHgPuS3", "space_group": "Cmcm", "property": "magnetic ground state among collinear orders", "method": {"name": "r²SCAN+rVV10", "program": "dft", "known_error": "On compounds of Ce, Yb and the actinides in our tests, it told rightly whether a magnet has a net moment or is an antiferromagnet in 29 of 41, and gave moments to 30 of 43 that have no magnetic order."}, "notes": ["The moments are spins alone, and a site's is that within a sphere whose radius is about 0.4 of its atom's shortest bond.", "A label such as S1 counts that element's sites, in the structure's order.", "The values with spin–orbit coupling rest on a further run, with no atom moved and the spins started along c. All the others leave it out. A small change in an actinide's spin doesn't show that the coupling matters little.", "A partly filled 5f shell has several states in r²SCAN, and a calculation can end in one that is up to 0.1 eV per atom above the lowest, with another gap and another ranking of the magnetic orders.", "The moments on plutonium are the spins alone, without the orbital moment, which opposes the spin and is usually as large or larger. The real moments on plutonium, and their order, may be quite different, or they may vanish. With five 5f electrons plutonium's real moment is about 1 μB at most, and with six it is zero, so a larger spin here doesn't mean a larger real moment.", "r²SCAN puts the filled 5f levels of plutonium too high and the empty ones too low, so the real gap may be much wider than r²SCAN's."], "caution": "Some of these results are doubtful; see the notes after them.", "values": {"magnetic_order": "ferromagnetic", "kind_of_order_is_decided_in_this_method": false, "net_moment_μB_per_formula_unit": 5.0, "magnetisation_T": 0.34, "site_moments_μB": {"Pu": 4.77, "S1": -0.03, "S2": -0.05}, "with_spin_orbit": {"sizes_of_spin_moments_μB": {"Pu": 4.6}, "net_spin_moment_μB_per_formula_unit": 4.86}, "without_it_on_the_same_k_points": {"sizes_of_spin_moments_μB": {"Pu": 4.77}, "net_spin_moment_μB_per_formula_unit": 5.0}, "list_of_orders": [{"order": "parallel spins", "energy_meV_per_magnetic_atom": 0}, {"order": "spins opposed in none of the Pu–Pu pairs at 4.20 Å, none at 5.41 Å and all at 7.92 Å", "energy_meV_per_magnetic_atom": 0.0}, {"order": "spins opposed in none of the Pu–Pu pairs at 4.20 Å, half at 5.41 Å and all at 7.92 Å", "energy_meV_per_magnetic_atom": 4.1}, {"order": "spins opposed in none of the Pu–Pu pairs at 4.20 Å, half at 5.41 Å and none at 7.92 Å", "energy_meV_per_magnetic_atom": 4.1}, {"order": "spins opposed in none of the Pu–Pu pairs at 4.20 Å, all at 5.41 Å and all at 7.92 Å", "energy_meV_per_magnetic_atom": 7.7}]}, "structure": {"cell": {"a": 4.195, "b": 15.277, "c": 10.82}, "sites": [["Cs", "4c", 0, 0.2627, 0.25], ["Hg", "4c", 0, 0.5524, 0.25], ["Pu", "4a", 0, 0, 0], ["S", "4c", 0, 0.9441, 0.25], ["S", "8f", 0, 0.3795, 0.5432]], "relaxed_in": "r²SCAN+rVV10", "starting_structure": "a calculated one from the Alexandria database"}, "ground_state": {"method": "r²SCAN+rVV10", "program": "dft", "energy_above_hull_meV_per_atom": 0}, "notes_on_the_results": {"notes": ["By their coarse meshes of k-points, the list's energies can be several meV off.", "The magnetic order is undecided, since the lowest states are too close to rank with confidence. One of them has opposed spins and no net moment, and the values are for another. The pairs that S bridges at over 140° are Pu–S–Pu at 5.41 Å (145°).", "This is the lowest state found from nine collinear starts. The list's distances and energies, per Pu, are from rougher runs with fewer k-points, on the structure relaxed from parallel spins. With the full k-points, and relaxed only where that promised a gain, the best other state lies within 0.1 meV per Pu of it. The list leaves out further states, from +7.8 up."]}}